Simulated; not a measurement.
{"property": "capture of carriers at a defect's level", "host": "wurtzite AlN", "formula": "AlN", "space_group": "P6_3mc", "defect": "Y on a site of Al next to a vacancy of N", "symbol": "Y_Al–v_N", "level": "(+2/+1)", "series": ["Capture at the levels of Y_Al–v_N in wurtzite AlN", "Capture at the (+2/+1) level of Y_Al in wurtzite AlN, alone and with a neighbouring defect", "Capture at the (+2/+1) level of v_N in wurtzite AlN, alone and with a neighbouring defect"], "method": "Every value is calculated by DFT, and not measured, in our plane-wave PAW DFT code. Each is under its method's name: the screened hybrid HSE06; DD-r²SCAN, which is r²SCAN with a share of 1/ε∞ = 0.236 of unscreened exact exchange; the middle-range hybrid HISS; or plain r²SCAN, whose gap is too narrow. The cell has 160 sites, on r²SCAN's lattice, with one mean-value k-point and smooth cutoffs centred on 480 eV (HSE06 and HISS) and 510 eV (DD-r²SCAN and r²SCAN). Each charge's start came from a search of many sites, shapes and spins in r²SCAN and HSE06, on an earlier build. HSE06 relaxed those starts. To find two states that a downhill path joins, one charge's structure is then given the other charge and relaxed. Each method relaxed both states at those spins, and followed each along the line through the minima, with closed shells kept unpolarised. Lower electronic states were searched for at both minima's structures, and not at the other points. The points take a looser SCF tolerance than the default, which moved a test's energy by under 0.2 meV. Where the carrier leaves its orbital on the defect, the difference of the two curves is extended as a straight line. Levels have Kumagai and Oba's correction (Phys. Rev. B 89, 195205), and count from that method's own band edges. The ions beyond the cell are added, as a second vibration that a point charge displaces, to the relaxation energies, Huang–Rhys factors, light, barriers and cross-sections. Cross-sections follow Alkauskas, Yan and Van de Walle (Phys. Rev. B 90, 075202), on each method's anharmonic curves. All take HSE06's electron–phonon coupling with the bands within 26 meV of the edge, uncorrected for the cell's charge, and a point charge's Sommerfeld factor at HSE06's harmonic mean mass. That analysis is by our own code. There is no spin–orbit coupling, dispersion term, vibrational entropy or narrowing of the gap by vibrations.", "lab_check": {"result": "This kind missed most of the marks that were set before it was compared with measurements. Only its levels passed. The figures are HSE06's, mostly for Si, Ge and GaN, and no gate oxide or silicon nitride was checked.", "levels": "Passed in HSE06 and DD-r²SCAN, and missed in the other two. 55 of 57 were found, and missed by 0.13 eV on average (10% of the gap), and by up to 0.67. DD-r²SCAN's missed by 0.13, HISS's by 0.18 and r²SCAN's by 0.28. Differences within a host missed by 0.14 eV, which is 90% of their mean size, though those over 0.2 eV had the right sign in 93% of pairs. The only three in oxides (Ga₂O₃ and ZnO) were all about 0.4 eV too shallow (34 to 71% of their depth). HSE06's gaps of GaN and AlN are 8% too narrow, and the other hybrids' 5 to 16% too wide. Oxides' gaps may be further off.", "relaxation_energies": "Missed. 20 were too large by 0.17 eV on average (53% of the measured mean), as an offset and not a factor, and the other hybrids' were larger still. In GaN about 0.07 eV of that comes from how the measured ones are defined. Changes within a host were good to 28%, and those over 0.1 eV had the right sign in 96% of pairs. Ten phonon energies were 37% too low, largely as they leave out the ions beyond the cell.", "light": "Missed. All 16 energies were too low, by 0.45 eV on average (17%; DD-r²SCAN's missed by 12% and HISS's by 11%) and by up to 1.3 in ZnO, though changes over 0.2 eV within a host all had the right sign. Ten widths in GaN were within 11% on average, but their order was unreliable.", "cross_sections": "Missed badly. 30 of 44 got a value. The 16 that release under three times their relaxation energy were off by a median factor of 10, and by up to 10⁵. The other 14 were off by a median factor of about 6,000, and by up to 10¹⁰ or more, nearly all too low, as were all 7 at attractive centres.", "barriers": "Missed. The cross-sections' own had a value for only 11, which missed by 0.02 eV on average, or as much as their size. Of the 16 classical barriers on the curves, 8 were under 0.1 eV, and the rest were 0.12 to 2.3 eV. So a high barrier or a small cross-section here doesn't show that the real capture is slow."}, "known_error": "A random sample, of 69 levels of 25 defects, was repeated in HSE06 in a cell about twice as large, at one k-point. In gaps over 2 eV the levels moved by 0.3% of the gap on average, the relaxation energies by 1.5% of their mean and the barriers by 5% of theirs. In narrower gaps those were 1.3%, 7% and 27%, the last mostly in a few cases. Cross-sections typically moved under twofold, but at worst by over 10⁵ (in Ge). By the later, fuller set of those repeats, about one in nine distances between the minima, and one in seven Huang–Rhys factors, moved by 10% or more. Searching 26 crossings in all coordinates changed their barriers by about 20% of their mean, and lowered 5 by over 0.1 eV. In a small cell, VASP's HSE06 repeated 172 sums of the two relaxation energies to 0.3% of their mean in the wider gaps, and to 0.5% in the narrower. In one more it ended in another electronic state, and was 55% higher. A barrier that rests on an extended curve is rough. Searching 61 defects again, with three times the random moves, found a lower state at 7 of their 183 stable charges (4%).", "definitions": "Q is the mass-weighted distance along the straight line from the higher charge's minimum (x = 0) to the lower's (x = 1). A charge's relaxation energy is its energy at the other's structure above its own minimum. Its phonon energy is from the cell's curvature along Q about that minimum, and its Huang–Rhys factor counts the phonons in its relaxation. A barrier on the curves is the least classical energy at which the two states meet, with the carrier at its band's edge. Tunnelling or a crossing off the line can make a real activation energy far lower, and a repulsive centre's field adds to it. Marcus's is (released − λ)²/4λ, for the mean relaxation energy λ, where the two are within twofold. A capture is inverted if it releases more than the final charge's relaxation energy. Light's energies are vertical ones, between the level and that band's edge. They're given where they lie in the gap and both charges keep the carrier on the defect, and don't show that it glows. A width is at half height, for a Gaussian. It takes one vibration along the line for all those in the cell, and so is narrower than they would give wherever soft and stiff ones both take part. A cross-section is for direct capture by many phonons alone, into one final structure, and is the coefficient over √(3kT/m), with the density-of-states mass. It leaves out capture through excited or hydrogen-like states, other vibrations, Auger capture and light, so a real one can be far larger. The carrier is taken to be in its band, though many oxides trap holes by themselves. A host's atom between the sites, with an empty site beside it, has sometimes just swung aside by about 1 Å, with its bonds whole. A small v is a vacancy.", "band_gap_eV": {"HSE06": 5.59, "DD-r²SCAN": 6.65, "HISS": 6.62, "r²SCAN": 4.91}, "level_above_valence_band_eV": {"HSE06": 1.24, "DD-r²SCAN": 1.84, "HISS": 1.76, "r²SCAN": 0.76}, "distance_between_the_minima_u½Å": {"HSE06": 3.5, "DD-r²SCAN": 3.52, "HISS": 3.49, "r²SCAN": 3.5}, "longest_move_of_an_atom_Å": {"HSE06": 0.53, "DD-r²SCAN": 0.53, "HISS": 0.53, "r²SCAN": 0.53}, "part_of_each_relaxation_energy_from_ions_beyond_the_cell_eV": 0.2, "states": [{"charge": 2, "net_spin_μB": 1, "structure_in_HSE06": "One Y lies 0.31 Å from a 4-fold site of Al, with 4 N at 2.14 to 2.83 Å. A 4-fold site of N is empty, 1.61 Å from the Y. Of the host's other atoms, these have drawn together: Al–N from 3.08 to 2.22 Å.", "relaxation_energy_eV": {"HSE06": 1.14, "DD-r²SCAN": 1.21, "HISS": 1.26, "r²SCAN": 1.07}, "phonon_energy_meV": {"HSE06": 28, "DD-r²SCAN": 29, "HISS": 30, "r²SCAN": 27}, "Huang_Rhys_factor": {"HSE06": 35.0, "DD-r²SCAN": 36.0, "HISS": 37.0, "r²SCAN": 34.0}}, {"charge": 1, "net_spin_μB": 0, "structure_in_HSE06": "One Y lies on a 4-fold site of Al, with 4 N at 2.14 to 2.85 Å. A 4-fold site of N is empty, 1.72 Å from the Y.", "relaxation_energy_eV": {"HSE06": 1.21, "DD-r²SCAN": 1.23, "HISS": 1.25, "r²SCAN": 1.19}, "phonon_energy_meV": {"HSE06": 32, "DD-r²SCAN": 33, "HISS": 33, "r²SCAN": 32}, "Huang_Rhys_factor": {"HSE06": 33.0, "DD-r²SCAN": 33.0, "HISS": 34.0, "r²SCAN": 32.0}}], "electron_capture": {"reaction": "Y_Al–v_N(+2) + e⁻ → Y_Al–v_N(+1)", "centre": "attractive", "energy_released_eV": {"HSE06": 4.35, "DD-r²SCAN": 4.81, "HISS": 4.85, "r²SCAN": 4.15}, "barrier_on_the_curves_eV": {"HSE06": "over 2.5", "DD-r²SCAN": "over 2.5", "HISS": "over 2.5", "r²SCAN": "over 2.5"}, "Marcus's_barrier_eV": {"HSE06": 2.15, "DD-r²SCAN": "over 2.5", "HISS": "over 2.5", "r²SCAN": 2.02}, "emitted_light_eV": {"HSE06": 3.14, "DD-r²SCAN": 3.58, "HISS": 3.6, "r²SCAN": 2.96}, "its_width_at_0_K_eV": {"HSE06": 0.48, "DD-r²SCAN": 0.48, "HISS": 0.48, "r²SCAN": 0.47}, "absorbed_light_that_frees_the_carrier_eV": {"HSE06": 5.49, "DD-r²SCAN": 6.01, "HISS": 6.11}, "doubts_on_the_cross_section": "In HSE06 the capture releases over three times its relaxation energy, where one vibration gives far too little, and other routes usually take over. An attractive centre often captures much faster through its hydrogen-like states.", "direct_multiphonon_cross_section_at_300_K_cm²": {"HSE06": "under 1e-24", "DD-r²SCAN": "under 1e-24", "HISS": "under 1e-24", "r²SCAN": "under 1e-24"}, "in_HSE06": {"coupling_eV_per_u½Å": 0.072, "coupling_taken_at": "Y_Al–v_N(+1)", "Sommerfeld_factor_at_300_K": 22.0}}, "hole_capture": {"reaction": "Y_Al–v_N(+1) + h⁺ → Y_Al–v_N(+2)", "centre": "repulsive", "energy_released_eV": {"HSE06": 1.24, "DD-r²SCAN": 1.84, "HISS": 1.76, "r²SCAN": 0.76}, "barrier_on_the_curves_eV": {"HSE06": 0.0, "DD-r²SCAN": 0.12, "HISS": 0.07, "r²SCAN": 0.03}, "Marcus's_barrier_eV": {"HSE06": 0.0, "DD-r²SCAN": 0.08, "HISS": 0.05, "r²SCAN": 0.03}, "emitted_light_eV": {"HSE06": 0.11, "DD-r²SCAN": 0.64, "HISS": 0.5}, "absorbed_light_that_frees_the_carrier_eV": {"HSE06": 2.45, "DD-r²SCAN": 3.07, "HISS": 3.02, "r²SCAN": 1.95}, "direct_multiphonon_cross_section_at_300_K_cm²": {"HSE06": 3.8e-18, "DD-r²SCAN": 2.8e-19, "HISS": 7.5e-19, "r²SCAN": 1.6e-18}, "its_range_among_the_hybrids_in_decades": 1.1, "in_HSE06": {"coupling_eV_per_u½Å": 0.011, "coupling_taken_at": "Y_Al–v_N(+2)", "Sommerfeld_factor_at_300_K": 0.0011, "coefficient_at_300_K_cm³_per_s": 3.5e-11, "cross_section_cm²": {"150 K": 5.2e-19, "450 K": 8.9e-18}, "its_activation_energy_near_300_K_eV": 0.06}}, "agreement_between_methods": {"the_level_lies": {"in the gap's lower half": "HSE06, DD-r²SCAN, HISS and r²SCAN"}, "the_lower_barrier_on_the_curves_is": {"the hole's": "HSE06, DD-r²SCAN, HISS and r²SCAN"}, "the_electron's_capture_is": {"inverted": "HSE06, DD-r²SCAN, HISS and r²SCAN"}, "the_hole's_capture_is": {"inverted": "HSE06, DD-r²SCAN and HISS", "not inverted": "r²SCAN"}, "range_of_λ_among_the_hybrids_as_percent_of_its_mean": 7}, "atoms_in_HSE06": {"orbital_that_takes_the_carrier": "By Löwdin's projections at x = 0.4 and one k-point, which can make like atoms differ, it has 19% on Al1 (mostly p), 19% on Al2 (mostly p), 18% on Y1 (mostly d) and 8% on Al3 (mostly p), and 3% on the half of the atoms that is furthest from the defect.", "bonds_and_near_distances_that_change_most_Å_from_+2_to_+1": ["Al3–N8 2.224 → 2.888", "Al3–Al1 3.819 → 3.204", "Al2–Al3 3.821 → 3.206", "Al3–Y1 3.374 → 3.068", "Al4–N8 2.034 → 1.926", "Al1–N5 1.846 → 1.890", "Al2–N6 1.845 → 1.889", "Al3–N4 1.849 → 1.889", "Al2–N7 1.845 → 1.885"], "shortest_distances_between_a_vacancy's_neighbours_Å": ["Al–Y 3.16 → 3.10 (3.11 in the perfect crystal)", "Al–Y 3.16 → 3.10 (3.11 in the perfect crystal)", "Al–Y 3.37 → 3.07 (3.07 in the perfect crystal)", "Al–Al 3.47 → 3.18 (3.11 in the perfect crystal)", "Al–Al 3.82 → 3.20 (3.07 in the perfect crystal)", "Al–Al 3.82 → 3.21 (3.07 in the perfect crystal)"], "columns": "atom | place at x = 0, in Å from the defect's middle | move to x = 1, in Å | moments at x = 0 and 1, in μB", "nearest_atoms": ["Y1 | 0.00 0.78 0.20 | 0.00 0.09 0.07 | 0.23 0.00", "N1 | -1.70 1.99 -0.27 | -0.03 0.02 0.00 | 0.01 0.00", "N2 | 1.70 1.99 -0.27 | 0.03 0.02 0.00 | 0.01 0.00", "Al1 | 1.73 -1.85 0.46 | -0.14 0.07 -0.09 | 0.18 0.00", "Al2 | -1.73 -1.85 0.47 | 0.14 0.07 -0.09 | 0.18 0.00", "N3 | 0.00 0.99 2.39 | 0.00 0.01 0.06 | 0.00 0.00", "Al3 | 0.00 -0.81 -2.78 | 0.00 -0.06 0.52 | 0.05 0.00", "N4 | 0.00 1.03 -2.62 | 0.00 -0.04 0.04 | 0.01 0.00", "N5 | 1.54 -1.68 2.29 | -0.01 0.01 -0.03 | 0.04 0.00", "N6 | -1.55 -1.68 2.29 | 0.01 0.01 -0.03 | 0.04 0.00", "N7 | -3.07 -0.77 -0.20 | 0.00 0.00 0.00 | 0.02 0.00", "N8 | 0.00 -0.77 -5.00 | 0.00 -0.01 -0.14 | 0.00 0.00", "Al4 | 0.00 -0.78 -7.04 | 0.00 0.00 -0.03 | 0.00 0.00"]}, "curves_in_HSE06": {"columns": "x | Q in u½Å | the cell's energy in eV above its own minimum, of Y_Al–v_N(+2) | of Y_Al–v_N(+1). Brackets mark a point that the curve leaves out, as one charge's electrons are changing their state there or before it, and a dash one that wasn't obtained.", "points": ["-0.98 | -3.42 | 2.698 | 5.111", "-0.80 | -2.82 | 1.486 | 3.692", "-0.61 | -2.12 | 0.678 | 2.624", "-0.38 | -1.33 | 0.212 | 1.832", "0.00 | 0.00 | 0.000 | 1.007", "0.20 | 0.70 | 0.040 | 0.689", "0.40 | 1.40 | 0.152 | 0.421", "0.60 | 2.10 | 0.332 | 0.204", "0.80 | 2.80 | 0.589 | 0.056", "1.00 | 3.50 | 0.938 | 0.000", "1.32 | 4.64 | 1.738 | 0.182", "1.58 | 5.52 | (2.520) | 0.631", "1.83 | 6.41 | – | 1.427", "2.08 | 7.30 | – | 2.630"]}, "repeats": {"HSE06_in_72_sites_at_one_k_point": {"level_above_valence_band_eV": 1.19, "distance_u½Å": 3.27, "relaxation_energies_eV": [1.11, 1.16], "barriers_eV": {"electron": "over 2.5", "hole": 0.0}, "sum_of_that_cell's_own_two_relaxation_energies_at_those_structures_eV": {"HSE06 in our DFT code": 1.743, "HSE06 in VASP 6.6.1, at 600 eV": 1.75, "the RPA on HSE06's orbitals, in our DFT code, for which one k-point is rough, above all in a narrow gap": 1.767}}, "HSE06_in_320_sites_at_one_k_point": {"level_above_valence_band_eV": 1.29, "distance_u½Å": 3.6, "relaxation_energies_eV": [1.14, 1.22], "barriers_eV": {"electron": "over 2.5", "hole": 0.01}, "cross_sections_at_300_K_cm²": {"electron": "under 1e-24", "hole": 2.4e-18}}}, "host_crystal": {"primitive_cell_Å": ["3.1071 0.0000 0.0000", "-1.5536 2.6908 0.0000", "0.0000 0.0000 4.9789"], "supercell_matrix": [[-4, 0, 0], [1, -2, 2], [2, 5, 0]], "nearest_image_Å": 12.4, "means_over_directions_in_r²SCAN": {"optical_permittivity": 4.24, "static_permittivity": 8.23, "mean_longitudinal_optical_phonon_meV": 113}, "masses_of_one_band_and_valley_in_HSE06": {"electron": {"density_of_states": 0.3, "harmonic_mean": 0.3}, "hole": {"density_of_states": 1.6, "harmonic_mean": 0.64}}}, "run_times": ["HSE06 relaxation and search for lower electronic states in our DFT code, 3 runs (159 atoms): 17 to 20 s each on one H100.", "HSE06 in our DFT code: both charges' relaxations, the points of both curves, and the searches for lower electronic states, 3 runs (71 to 319 atoms): 70 to 308 s each on one H100.", "HSE06 relaxation of the perfect supercell, and band edges in the primitive cell, in our DFT code, 3 runs (72 to 320 atoms): 11 to 24 s each on one H200.", "HSE06 electron–phonon couplings with the band edges in our DFT code, 2 runs (159 to 319 atoms): 88 to 247 s each on one H100.", "DD-r²SCAN in our DFT code: both charges' relaxations, the points of both curves, and the searches for lower electronic states (159 atoms): 188 s on one H100.", "DD-r²SCAN relaxation of the perfect supercell, and band edges in the primitive cell, in our DFT code (160 atoms): 17 s on one H200.", "HISS in our DFT code: both charges' relaxations, the points of both curves, and the searches for lower electronic states (159 atoms): 181 s on one H100.", "HISS relaxation of the perfect supercell, and band edges in the primitive cell, in our DFT code (160 atoms): 34 s on one H200.", "r²SCAN in our DFT code: both charges' relaxations, the points of both curves, and the searches for lower electronic states (159 atoms): 640 s on 32 vCPUs (Intel Xeon Platinum 8488C).", "r²SCAN relaxation of the perfect supercell, and band edges in the primitive cell, in our DFT code (160 atoms): 12 s on one H200.", "two points in the RPA on HSE06's orbitals in our DFT code, in the small cell, 2 runs (71 atoms): 81 to 137 s each on one H100."]}